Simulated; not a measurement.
{"step": "Ta(CH3)3Cl* → Ta(CH3)2Cl* + CH3*", "face": "Al₃Ta(110)", "about": "Part of a network of reactions for the thermal atomic layer deposition of Al3Ta on itself. The slab was cut from the crystal at rev-vdW-DF2's lattice (a = 3.846, c = 8.550 Å), and is 8.1 Å thick, with its lowest 57% of atoms held and Al outermost. In rev-vdW-DF2 it had the lowest surface energy of 23 endings of 9 low-index faces that aren't polar, each in its smallest cell, at chemical potentials midway between those of the film's equilibria with its two neighbouring solids. In rev-vdW-DF2's tests of this slab with Cl, CO and an adatom, a finer k-mesh than the energies' moved an energy of adsorption by up to 0.01 eV (0.7%), a wider cell (where the site was the same) by 0.01 eV (0.6%), and more held layers by 0.04 eV (2.3%), where the percentages are of those energies' mean size.", "method": "Plane-wave PAW DFT in our DFT code. rev-vdW-DF2 made the structures and vibrations, from starts that learned potentials proposed, and r²SCAN+rVV10, optB88-vdW and RPBE are single points on those structures. optB88-vdW is close kin to rev-vdW-DF2, so their agreement shows little, and RPBE has no dispersion, so it binds large fragments too weakly. A star marks what is adsorbed. Each fragment is alone in its cell on a clean face, where a film that grows is crowded and rough. Energies are electronic, with no zero-point energy unless they say so. The slab is Al66Ta18, with its lowest 48 atoms held, in a cell of 1.40 nm² by 25 Å, with a dipole correction. Its k-mesh is 2×2 shifted for structures and 3×3 for energies, which are extrapolated from a Gaussian smearing of 0.2 eV. Each energy had a search for lower electronic states. rev-vdW-DF2's also tested for a magnet, and the other methods have spin only where it found one. Wavenumbers are with the slab held still, so by the reduced mass the stretch of a bond to one of its atoms is too low, by up to about half where that atom is much the lighter. Reactants and products are each at their lowest found, and apart, from runs that aren't among those timed here. Atoms count as bonded within 1.22 times the sum of their covalent radii plus 0.1 Å, and hollows of different stacking aren't told apart.", "search": "The learned potential PET-MAD began 18 scans and 40 guesses with the bonds half made, and refined the lowest, which it also tried at 24 other places. Another learned potential climbed from 32 copies of the lowest tops. DFT tried 3 of the lowest paths, and a lower one may exist. Moves between sites and conformers are taken to be faster than the step. One calculator jumped between all these structures, which is the likely cause of any warning on its trajectory's energy.", "known_errors": ["Against 15 barriers of small molecules on Ru, Rh, Ir and NiAl, derived from measurements (three are those of functionals that match molecular beams, one of them RPBE), the mean absolute error was 0.41 eV (46% of the mean size) in rev-vdW-DF2, 0.50 (55%) in r²SCAN+rVV10, 0.35 (39%) in optB88-vdW and 0.16 (18%) in RPBE. On average rev-vdW-DF2 put the 7 from the gas 0.56 eV (77%) too low, the 5 splittings on the surface 0.29 eV (31%) too low and the 3 recombinations 0.28 eV (22%) too high. In rev-vdW-DF2, 29 differences between them of over 0.2 eV (0.87 on average) were 58% off, and 86% had the right sign. So rev-vdW-DF2 missed our pass mark (0.2 eV and 25%, with differences under 50% off and 85% right in sign). RPBE met it. Trends between faces are barely tested. No measured case had a halogen, a precursor or a large ligand, or was on Mo or a silicide.", "In all 26 whole reactions that were checked against tabulated enthalpies (of metal halides, carbonyls and RuO₄), all four methods put the way from the gaseous precursor to the film too far uphill, by a mean 1.6 to 1.9 eV a molecule (47% to 57% of the mean size). Their spread doesn't show this error, and how it's shared among the steps is unknown.", "A random 162 steps were searched again on PET-MAD alone, about three times as hard and from another seed. In rev-vdW-DF2 its top was over 0.1 eV lower (about 14% of a typical barrier) in 24, and that much higher in 11. Only 10 of the lower ones were converged saddles that lead to the products, and those were at most 0.5 eV lower.", "As a test of the program alone, VASP made r²SCAN+rVV10 single points on the same structures for 1099 steps of smaller fragments without spin. Its barriers differed from our DFT code's by a mean 0.004 eV (0.6% of their mean size), and by at most 0.03."], "outcome": "The top is a saddle that was converged on DFT's forces, with a negative curvature along its mode. DFT relaxations from its two sides gave the structures before and after it. Those could stop at 0.05 eV/Å, so either may be a shelf and no true minimum.", "top_above_the_reactants_eV": {"rev-vdW-DF2": 0.64, "r²SCAN+rVV10": 0.72, "optB88-vdW": 0.57, "RPBE": 0.52, "range": "0.20 eV, 33% of their mean size (0.15 eV without RPBE)"}, "reaction_energy_eV": {"rev-vdW-DF2": 0.2, "r²SCAN+rVV10": 0.29, "optB88-vdW": 0.14, "RPBE": -0.01, "range": "0.30 eV, 188% of their mean size (0.15 eV without RPBE)", "signs": "too near zero to tell"}, "rates": {"about": "By transition-state theory, at kT/h over the highest in free energy of the top and the two sides, with no tunnelling, diffusion or count of equivalent paths. Where two fragments meet, a constant is per site, and is to be multiplied by both coverages. The adsorbate's atoms vibrate harmonically on a rigid slab, with imaginary modes and those under 50 cm⁻¹ raised to that, which understates the entropy of what is loosely bound.", "°C": [200, 300, 400], "forward": {"rev-vdW-DF2_zero_point_change_to_the_top_eV": -0.03, "rev-vdW-DF2_prefactor_over_the_top_at_300_°C_per_s": "5.0e+13", "log10_rate_constant_per_s": {"rev-vdW-DF2": [7.2, 8.3, 9.2], "r²SCAN+rVV10": [6.3, 7.7, 8.6], "optB88-vdW": [7.9, 8.9, 9.7], "RPBE": [8.4, 9.4, 10.1], "range": [2.1, 1.7, 1.5], "range_without_RPBE": [1.6, 1.2, 1.1]}}, "backward": {"rev-vdW-DF2_zero_point_change_to_the_top_eV": 0.0, "rev-vdW-DF2_prefactor_over_the_top_at_300_°C_per_s": "2.2e+12", "log10_rate_constant_per_s": {"rev-vdW-DF2": [7.6, 8.4, 9.0], "r²SCAN+rVV10": [7.7, 8.5, 9.1], "optB88-vdW": [7.7, 8.5, 9.1], "RPBE": [6.7, 7.7, 8.4], "range": [1.0, 0.8, 0.7], "range_without_RPBE": [0.1, 0.1, 0.1]}}}, "in_rev-vdW-DF2": {"apart": {"Ta(CH3)3Cl*": "Ta to 4 Al and 1 Ta; C to 1 Al (×3); Cl to 1 Al", "Ta(CH3)2Cl*": "Ta to 4 Al and 1 Ta; C to 1 Al (×2); Cl to 1 Al", "CH3*": "C to 1 Al"}, "along_the_path": {"before": {"eV_against_the_top_on_the_structures_mesh": -0.63, "parting_Ta1–C2_Å": 2.31, "bonded": "Ta to 4 Al and 1 Ta; C to 1 Al (×3); Cl to 1 Al"}, "top": {"eV_against_the_top_on_the_structures_mesh": 0.0, "parting_Ta1–C2_Å": 3.41, "bonded": "Ta to 4 Al and 1 Ta; C to 1 Al (×2)"}, "after": {"eV_against_the_top_on_the_structures_mesh": 0.0, "parting_Ta1–C2_Å": 3.59, "bonded": "Ta to 5 Al and 1 Ta; C to 1 Al (×2)"}}, "at_the_top": {"bonds_to_the_slab_Å": {"Ta1–Ta(s)": [2.68], "Ta1–Al(s)": [2.71, 2.81, 2.94, 3.1], "C2–Al(s)": [2.05], "C6–Al(s)": [2.16]}, "own_bonds_Å": {"Ta1–C6": 2.42, "Ta1–C10": 2.19, "Ta1–Cl14": 2.46}, "bader_charge_e": -1.7, "bader_charges_e": {"Ta1": 0.84, "C2": -0.66, "C6": -0.7, "C10": -0.53, "Cl14": -0.67}, "work_function_eV": {"clean": 4.01, "with_it": 4.1}, "d_band_centre_of_the_bonded_atoms_when_clean_eV": 0.47, "largest_move_of_a_slab_atom_Å": 0.3, "wavenumbers_cm-1": "57i 30 61 69 76 95 119 141 154 187 199 240 256 274 350 374 414 426 498 548 564 602 627 667 1147 1159 1213 1337 1347 1364 1376 1389 1398 2822 2847 2905 2919 2946 2975 2997 3001 3027", "structure_Å": "Ta1 0.00 0.00 1.41; C2 -2.08 -2.55 2.30; H3 -1.40 -2.16 3.07; H4 -2.10 -3.65 2.40; H5 -3.09 -2.18 2.54; C6 1.14 -1.95 2.26; H7 0.89 -3.03 2.32; H8 0.55 -1.52 3.10; H9 2.19 -1.81 2.54; C10 -1.76 0.70 2.51; H11 -1.82 1.77 2.78; H12 -1.47 0.18 3.45; H13 -2.76 0.35 2.24; Cl14 1.93 0.97 2.57; Ta(s) -0.33 -0.16 -1.25; Al(s) -1.66 2.02 0.05; Al(s) 1.05 -2.28 0.13; Al(s) 1.04 2.16 0.13; Al(s) -1.75 -2.30 0.29"}}, "run_times": ["a search for a fragment's poses with the learned potential PET-MAD (98 atoms): 1,256 s on 16 vCPUs (Intel Xeon).", "a search for a step's saddles with the learned potential PET-MAD (98 atoms): 1,461 s on 16 vCPUs (AMD EPYC).", "rev-vdW-DF2 search for a saddle and its ends in our DFT code, with the learned potential PET-MAD choosing the steps, 3 runs (98 atoms): 899 to 4,622 s each on 16 vCPUs (Intel Xeon).", "rev-vdW-DF2 relaxation of a slab in our DFT code (84 atoms): 35 s on 16 vCPUs (AMD EPYC).", "rev-vdW-DF2 single point on a slab in our DFT code, with a search for lower electronic states, 3 runs (84 to 98 atoms): 18 to 424 s each on 16 vCPUs (AMD EPYC, Intel Xeon).", "r²SCAN+rVV10 single point on a slab in our DFT code, with a search for lower electronic states, 2 runs (84 to 98 atoms): 126 to 340 s each on 16 vCPUs (AMD EPYC, Intel Xeon).", "optB88-vdW single point on a slab in our DFT code, with a search for lower electronic states, 2 runs (84 to 98 atoms): 29 to 144 s each on 16 vCPUs (AMD EPYC, Intel Xeon).", "RPBE single point on a slab in our DFT code, with a search for lower electronic states, 2 runs (84 to 98 atoms): 28 to 49 s each on 16 vCPUs (AMD EPYC).", "searches for saddles and their ends with a learned potential, and not DFT (98 atoms): 27 s on one shared H100.", "rev-vdW-DF2 relaxation of a held top in our DFT code, with the learned potential PET-MAD choosing the steps (98 atoms): 111 s on 16 vCPUs (AMD EPYC).", "rev-vdW-DF2 force constants of an adsorbate by finite differences in our DFT code, 3 runs (98 atoms): 377 to 1,722 s each on 16 vCPUs (AMD EPYC, Intel Xeon)."]}